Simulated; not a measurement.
{"formula": "MgNi4Sn5", "space_group": "C2/m", "property": "Bader charges", "method": {"name": "r²SCAN, with Bader's analysis of the density", "program": "our DFT code", "known_error": "In our tests on over 100 crystals, our DFT code's and VASP's mean charges of an element differed by 0.01 e in the median, and by about 0.3 e at most, in perchlorates, where our DFT code's match a calculation with all the electrons."}, "notes": ["Sites are numbered by element in the order of the structure's list, and are given only where an element's atoms differ by 0.05 e or more.", "A Bader charge is not an oxidation state: in a salt it's usually smaller, and in an alloy it also counts how the atoms share the space.", "Our own script averages the atoms' charges, and gives any maximum of the density on a bond between two like atoms of a non-metal or metalloid to those atoms.", "Electrons between the atoms, as in an electride, count as an atom's unless the density has a maximum there.", "The values leave out spin–orbit coupling.", "The remaining notes are on the crystal's structure and ground state.", "r²SCAN puts grey tin, the reference for Sn, about 0.1 eV per atom too far below white tin, the metal (against the real difference in Mehl et al., arXiv:2010.07168). So a metal's formation energy can be about 0.1 eV too high for each Sn atom, as our fit to measured intermetallics also finds, with a wide scatter. That changes its energy above the hull only where elemental Sn is a competing phase."], "values": {"mean_charges_e": {"Mg": 1.59, "Ni": -0.55, "Sn": 0.12}, "charges_of_unlike_sites_e": {"Sn1": 0.04, "Sn2": 0.25, "Sn3": 0.04}, "mean_basin_volumes_Å3": {"Mg": 6.0, "Ni": 15.5, "Sn": 22.0}}, "structure": {"cell": {"a": 12.906, "b": 4.391, "c": 6.294, "beta": 91.61}, "sites": [["Mg", "2a", 0, 0, 0], ["Ni", "4i", 0.1658, 0, 0.752], ["Ni", "4i", 0.4924, 0, 0.2535], ["Sn", "2c", 0, 0, 0.5], ["Sn", "4i", 0.3313, 0, 0.5094], ["Sn", "4i", 0.3363, 0, 0.9892]], "relaxed_in": "r²SCAN", "starting_structure": "a calculated one from the Alexandria database"}, "ground_state": {"method": "r²SCAN", "program": "our DFT code", "energy_above_hull_meV_per_atom": 94, "magnetic_order": "none"}, "run_times": {"this_property": ["Our DFT code, r²SCAN single point with Bader charges (10 atoms, 480 k-points): 12 s on 16 vCPUs (AMD EPYC)."]}}